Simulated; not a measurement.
{"formula": "BPO4", "space_group": "I-4", "property": "lattice thermal conductivity", "of": {"temperature_K": 600}, "method": {"name": "the phonons' Boltzmann equation with three-phonon, four-phonon and isotope scattering, and wave-like tunnelling between branches, on forces from r²SCAN", "program": "The DFT code, phono3py 4.13 and FourPhonon 1.3, with our own scripts for the force constants", "known_error": "In our test of r²SCAN near 300 K on 44 crystals that are bonded in three dimensions, it lay typically 13% above single crystals' measured values and 50% above polycrystals', and one in ten was off by a factor of 2."}, "notes": ["The crystal is taken as perfectly ordered, and any mixing of its elements on one kind of site, as in a solid solution, would usually lower the conductivity, and greatly if their masses differ widely.", "The conductivity is a mean over directions, for the perfect lattice as it is at 0 K, whether or not that survives to this temperature.", "The force constants were fitted to the forces in 244 randomly displaced supercells, with Born charges found by perturbation theory with r²SCAN.", "The strongest bonds set the cubic forces' share, which says little of a loosely held atom.", "The carriers' medians are weighted by the heat that each mode carries, and that of the free path needn't be the product of the other two. These medians follow whichever modes still carry the heat, so more scattering can raise them.", "Branches are counted from the lowest at each wavevector.", "The phonons' mesh has 2,366 wavevectors, and a listed mode's share of the heat is that of all its equivalent wavevectors together. The modes nearest Γ also stand for the longer waves that the mesh misses, so their shares, and those of the lowest frequencies, depend on the mesh.", "Tunnelling between branches is in the conductivity, and is left out of the shares of the heat and of the medians.", "The grains' walls are taken to scatter every phonon. The values by axis within one grain have the bulk crystal's tunnelling.", "Wavevectors q are in the reciprocal axes of the conventional cell.", "The remaining notes are on the crystal's structure and ground state.", "The gap in r²SCAN is typically 20 to 30% too narrow, by our tests."], "values": {"conductivity_W_per_m_K": 22, "conductivity_by_axis_W_per_m_K": {"a": 23, "b": 23, "c": 20}, "isotopically_pure_conductivity_W_per_m_K": 22, "conductivity_in_100_nm_grains_W_per_m_K": 16, "conductivity_by_axis_within_one_100_nm_grain_W_per_m_K": {"a": 17, "b": 17, "c": 15}, "frequency_below_which_heat_is_carried_in_100_nm_grains_cm-1": {"50%": 169, "90%": 379}, "percent_of_heat_by_the_lowest_three_branches_in_100_nm_grains": 82, "lattice_thermal_diffusivity_mm2_per_s": 7.1, "isochoric_heat_capacity_MJ_per_m3_K": 3.14, "heat_carriers": {"median_free_path_nm": 17, "median_speed_km_per_s": 5.3, "median_lifetime_ps": 3.2, "percent_of_heat_capacity_that_carries_half_the_heat": 3.9}, "frequency_below_which_heat_is_carried_cm-1": {"50%": 141, "90%": 335}, "percent_of_heat_by_frequency_cm-1": {"0 to 50": 11, "50 to 100": 19, "100 to 150": 25, "150 to 200": 15, "200 to 250": 11, "250 to 300": 7, "300 to 350": 4, "350 to 400": 2, "400 to 450": 2, "450 to 500": 1, "over 500": 4}, "percent_of_heat_by_branch": {"1": 21, "2": 32, "3": 32, "4": 3, "5": 3, "6": 2, "7 to 18": 6}, "modes_that_carry_the_most_heat": [{"branch": 3, "at": "q = (1/13, 0, 0)", "equivalent_wavevectors": 4, "frequency_cm-1": 44, "speed_km_per_s": 7.5, "lifetime_ps": 61, "percent_of_heat": 2.9}, {"branch": 3, "at": "q = (1/13, 0, 1/7)", "equivalent_wavevectors": 8, "frequency_cm-1": 74, "speed_km_per_s": 7.6, "lifetime_ps": 17, "percent_of_heat": 1.7}, {"branch": 2, "at": "q = (1/13, 0, 1/7)", "equivalent_wavevectors": 8, "frequency_cm-1": 47, "speed_km_per_s": 5.3, "lifetime_ps": 34, "percent_of_heat": 1.6}, {"branch": 3, "at": "q = (0, 0, 1/7)", "equivalent_wavevectors": 2, "frequency_cm-1": 58, "speed_km_per_s": 8.1, "lifetime_ps": 42, "percent_of_heat": 1.5}, {"branch": 3, "at": "q = (1/13, 1/13, 0)", "equivalent_wavevectors": 4, "frequency_cm-1": 52, "speed_km_per_s": 6.6, "lifetime_ps": 42, "percent_of_heat": 1.4}, {"branch": 2, "at": "q = (1/13, 1/13, 0)", "equivalent_wavevectors": 4, "frequency_cm-1": 48, "speed_km_per_s": 6.7, "lifetime_ps": 39, "percent_of_heat": 1.3}, {"branch": 2, "at": "q = (1/13, 1/13, 1/7)", "equivalent_wavevectors": 8, "frequency_cm-1": 63, "speed_km_per_s": 5.7, "lifetime_ps": 27, "percent_of_heat": 1.3}, {"branch": 2, "at": "q = (1/13, 0, 0)", "equivalent_wavevectors": 4, "frequency_cm-1": 31, "speed_km_per_s": 5.2, "lifetime_ps": 54, "percent_of_heat": 1.3}], "heat_capacity_weighted_anharmonic_linewidth_percent_of_frequency": 1.5, "cubic_forces_at_classical_thermal_displacements_percent_of_harmonic": 16, "four_phonon_percent_of_heat_carrying_phonons_scattering": 14, "tunnelling_percent_of_conductivity": 2}, "structure": {"cell": {"a": 4.351, "c": 6.66}, "sites": [["B", "2a", 0, 0, 0], ["P", "2c", 0, 0.5, 0.25], ["O", "8g", 0.1387, 0.2414, 0.1231]], "relaxed_in": "r²SCAN", "starting_structure": "a measured one from the Crystallography Open Database"}, "ground_state": {"method": "r²SCAN", "program": "dft", "energy_above_hull_meV_per_atom": 0, "magnetic_order": "none"}, "notes_on_the_results": {"notes": ["The conductivity would be 18% higher without four-phonon scattering, and 1% lower in the relaxation-time approximation.", "Our own correction for the longest sound waves, which phono3py's mesh samples poorly, gives 7% of the conductivity.", "By the fitted force constants, the lowest optical mode at Γ is 239 cm⁻¹, with 98% of its kinetic energy on O; and the lowest mode of the waves that double the cell, at q = (1/2, 0, 1/2), is 99 cm⁻¹, with 67% of its kinetic energy on O and 26% on P.", "A separate calculation of its harmonic spectrum, by frozen waves, found no imaginary mode at its own wavevectors."]}, "run_times": {"this_property": ["Drawing of randomly displaced supercells: 1 s on 4 vCPUs (AMD EPYC).", "r²SCAN single point, 248 runs: from 4 s (18 atoms, 12 k-points) to 10 s (30 atoms, 9 k-points) on 4 vCPUs (AMD EPYC), summing to 28 min.", "r²SCAN DFPT permittivity and Born charges with their ground state (6 atoms, 144 k-points, further k-points of its own for the field's response): 6 s on 4 vCPUs (AMD EPYC).", "phono3py and FourPhonon, phonon Boltzmann transport with three-phonon scattering and randomly sampled four-phonon processes, after a fit of force constants to given forces (6 atoms, 2,366 three-phonon q-points): 5.6 min on 16 vCPUs (Intel Xeon).", "Together these used 3.4 vCPU-hours."]}}